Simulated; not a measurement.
{"formula": "La3ONS2", "space_group": "C2/m", "property": "point defect", "of": {"defect": "Mg on La's site", "site": ["La", "4i", 0.2014, 0, 0.6706]}, "method": {"name": "r²SCAN supercell at one k-point, searched from several starting structures in PBEsol, corrected for its size, and set against HSE06's band edges", "program": "VASP 6.6.1, with our DFT code for the band edges and the permittivity, and pydefect 0.10.1 for the correction", "known_error": "Twenty-four acceptors' levels were 0.26 eV from measured ones on average, and mostly too deep; formation energies were 0.5 eV off for Schottky and Frenkel pairs, nearly all in halides, and a like calculation of neutral oxygen vacancies was 0.8 eV off."}, "notes": ["N₂ and O₂ are taken as no richer than at 1000 K and 1 bar, and all else is at 0 K.", "The remaining notes are on the crystal's structure and ground state.", "The gap in r²SCAN is typically 20 to 30% too narrow, by our tests."], "caution": "Some of these results are doubtful; see the notes after them.", "structure": {"cell": {"a": 15.88, "b": 4.091, "c": 10.07, "beta": 97.78}, "sites": [["La", "4i", 0.0447, 0, 0.2696], ["La", "4i", 0.2014, 0, 0.6706], ["La", "4i", 0.3854, 0, 0.0481], ["O", "4i", 0.4663, 0, 0.8565], ["N", "4i", 0.1013, 0, 0.8105], ["S", "4i", 0.2108, 0, 0.1552], ["S", "4i", 0.369, 0, 0.5235]], "relaxed_in": "r²SCAN", "starting_structure": "a calculated one, made by putting other elements into a structure from the Materials Project or the Crystallography Open Database and relaxing it with the learned potential PET-OMat"}, "values": {"host_band_gap_eV": 2.93, "stable_charges": [0, -1], "transition_levels": [{"charges": "0/-1", "above_valence_band_eV": 0.81, "below_conduction_band_eV": 2.12}], "formation_energy_with_fermi_level_at_valence_band_top_eV": {"0": 2.8, "-1": 3.61}, "formation_energy_with_fermi_level_in_mid_gap_eV": 2.15, "growth_for_these_energies": {"favours_the_defect": "most", "chemical_potentials_from_elements_at_0_K_eV": {"Mg": -1.09, "La": -2.46}, "in_equilibrium_with": ["N₂ gas at 1000 K and 1 bar", "solid La₄N₂S₃ from the Materials Project", "solid La₂O₂S from the Materials Project", "solid MgO from the Materials Project", "solid La₃NS₃ from the Materials Project"]}, "unpaired_electrons": {"0": 1, "-1": 0}, "capture_of_a_carrier": {"charge_before": 0, "captures": "electron", "zero_phonon_line_eV": 2.12, "relaxation_energy_eV": 0.67, "mean_phonon_energy_meV": 36, "huang_rhys_factor": 18.6, "classical_barrier_to_nonradiative_capture_eV": 0.78, "emission_peak_if_radiative_eV": 1.44, "emission_width_at_300_K_eV": 0.47}}, "ground_state": {"method": "r²SCAN", "program": "our DFT code", "energy_above_hull_meV_per_atom": 4, "magnetic_order": "none"}, "notes_on_the_results": {"notes": ["Charges from +1 to −1 were calculated, in a supercell of 56 atoms whose images lie 10.0 Å apart. There, at one mean-value k-point, away from Γ, VASP relaxed eleven defect structures with PBEsol, and then, with r²SCAN, the best at each charge that the defect held. A relaxation stops, often at its first step in the second functional, once it is predicted to gain under 4 meV more in the first or 8 meV in the second, and that gain is counted. One that runs out of steps may have up to 50 meV left. The size correction (after Kumagai and Oba) uses a static permittivity of 15.0 to 19.7 by axis. Of three sites it is on the one that is lowest at a charge of −1, by 0.33 and 0.60 eV in PBEsol. Its other charges were started only there, and on another site its levels may differ.", "Aligned by the mean electrostatic potential, HSE06's valence-band top lies 0.47 eV below r²SCAN's, and its conduction-band bottom 0.16 eV above r²SCAN's, whose gap is 2.29 eV with the supercell's settings. Unless it is said below, a deep level stays put while those edges move, so its depth changes by that edge's shift.", "At a charge of −1, it has 1 N at 2.03 Å and 4 S at 2.70 to 2.91 Å, where La had 1 N at 2.26 Å and 4 S at 2.93 Å, and lies 0.4 Å off the site. At a charge of 0, with one unpaired electron and 72% of the atoms' spin on one N, it has 1 N at 2.09 Å and 4 S at 2.72 to 2.82 Å, where La had 1 N at 2.26 Å and 4 S at 2.93 Å.", "These energies put the crystal 4 meV per atom above its competing phases of other formulas, which is within the functional's error, so it is taken as level with them, which narrows the chemical potentials' range or fixes them.", "At a charge of 0 the defect can capture an electron from the conduction-band bottom, which frees 2.12 eV. The atoms then move, by 2.4 amu^½ Å in mass-weighted distance, and give 0.67 eV to phonons, so the emission peaks at 1.44 eV. Of that relaxation, 0.21 eV is the correction for the cell's size, mostly for the ions' polarisation beyond it. The motion and its forces are only those within the cell. By the forces that set off that motion, the phonons' mean energy is 36 meV, and so the Huang–Rhys factor is 19. That makes the band 0.37 eV wide at half its height in the cold, and 0.47 eV at 300 K. The two states' parabolas cross 0.78 eV up, which is the classical barrier to capture without light. Any error in HSE06's gap passes into these energies. Stiff modes rule the phonons' mean energy, so the Huang–Rhys factor is a lower bound. In our tests in GaN, this method's emission peaks were 0.15 to 0.9 eV too low.", "Much of the conduction-band bottom lies on La, whose 4f levels r²SCAN misplaces, so the defect's levels are less sure than usual.", "With the Fermi level at the valence-band top, the formation energy is 4.84 eV at a charge of +1. By these runs that charge is never stable, and in a larger cell the defect may not keep it.", "Only the nearest neighbours are listed, so longer bonds may be left out. HSE06 often makes so wide a gap too narrow, by a few tenths of an eV or, in the widest, by over 2 eV, so levels may lie further from one edge or both than is given, and one just inside the true gap may be missed. The edges' error also passes into the formation energies of charged states, and of those with a shallow or localised carrier."]}, "run_times": {"this_property": ["Our DFT code, r²SCAN single point (14 atoms, 36 k-points): 15 s on 4 vCPUs (Intel Xeon).", "Our DFT code, HSE06 single point with band energies (14 atoms, 36 k-points, bands at 3 k-points): 3.4 min on 16 vCPUs (Intel Xeon).", "Our DFT code, r²SCAN single point with band energies (14 atoms, 60 k-points, bands at 4 k-points): 25 s on 4 vCPUs (Intel Xeon).", "Our DFT code, r²SCAN DFPT Γ-point phonons, permittivity and Born charges with their ground state (14 atoms, 60 k-points, further k-points of its own for the field's response): 52 s on 16 vCPUs (AMD EPYC).", "pydefect, finite-size charge corrections, 12 runs: 2 to 4 s each on 4 vCPUs, summing to 27 s.", "Its runs, timed or not, include those on the perfect crystal, and any on an element, but not those behind its hull of competing phases."]}}